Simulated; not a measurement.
{"step": "CH3NH* → CH3N* + H*", "face": "TiN(100)", "about": "Part of a network of reactions for the thermal atomic layer deposition of TiN on itself. The slab was cut from the crystal at rev-vdW-DF2's lattice (a = 4.230 Å), and is 6.4 Å thick, with its lowest 50% of atoms held and N and Ti outermost. In rev-vdW-DF2 it had the lowest surface energy of 6 endings with the film's own formula, of 6 low-index faces that aren't polar, each in its smallest cell. In rev-vdW-DF2's tests of this slab with Cl, CO and an adatom, a finer k-mesh than the energies' moved an energy of adsorption by up to 0.03 eV (1.4%), a wider cell (where the site was the same) by 0.010 eV (0.5%), and more held layers by 0.12 eV (6.2%), where the percentages are of those energies' mean size. Its low work function can bring the program's warning of density in the vacuum, but 7.5 Å more vacuum moved the energies of NH₃, NH₂ and Br by under 0.001 eV (0.1% of their binding). Vibrations are taken on a rigid slab, so by the reduced mass the stretch of a bond to one of its N, other than H's, can be a quarter or more too low.", "method": "Plane-wave PAW DFT in our DFT code. rev-vdW-DF2 made the structures and vibrations, from starts that learned potentials proposed, and r²SCAN+rVV10, optB88-vdW and RPBE are single points on those structures. optB88-vdW is close kin to rev-vdW-DF2, so their agreement shows little, and RPBE has no dispersion, so it binds large fragments too weakly. A star marks what is adsorbed. Each fragment is alone in its cell on a clean face, where a film that grows is crowded and rough. Energies are electronic, with no zero-point energy unless they say so. The slab is Ti48N48, with its lowest 48 atoms held, in a cell of 1.07 nm² by 25 Å, with a dipole correction. Its k-mesh is 2×2 shifted for structures and 3×3 for energies, which are extrapolated from a Gaussian smearing of 0.2 eV. Each energy had a search for lower electronic states. rev-vdW-DF2's also tested for a magnet, and the other methods have spin only where it found one. Wavenumbers are with the slab held still, so by the reduced mass the stretch of a bond to one of its atoms is too low, by up to about half where that atom is much the lighter. Reactants and products are each at their lowest found, and apart, from runs that aren't among those timed here. Atoms count as bonded within 1.22 times the sum of their covalent radii plus 0.1 Å, and hollows of different stacking aren't told apart.", "search": "The learned potential PET-MAD began 18 scans and 40 guesses with the bonds half made, and refined the lowest, which it also tried at 24 other places. Another learned potential climbed from 32 copies of the lowest tops. DFT tried 2 of the lowest paths, and a lower one may exist. Moves between sites and conformers are taken to be faster than the step. One calculator jumped between all these structures, which is the likely cause of any warning on its trajectory's energy.", "known_errors": ["Against 15 barriers of small molecules on Ru, Rh, Ir and NiAl, derived from measurements (three are those of functionals that match molecular beams, one of them RPBE), the mean absolute error was 0.41 eV (46% of the mean size) in rev-vdW-DF2, 0.50 (55%) in r²SCAN+rVV10, 0.35 (39%) in optB88-vdW and 0.16 (18%) in RPBE. On average rev-vdW-DF2 put the 7 from the gas 0.56 eV (77%) too low, the 5 splittings on the surface 0.29 eV (31%) too low and the 3 recombinations 0.28 eV (22%) too high. In rev-vdW-DF2, 29 differences between them of over 0.2 eV (0.87 on average) were 58% off, and 86% had the right sign. So rev-vdW-DF2 missed our pass mark (0.2 eV and 25%, with differences under 50% off and 85% right in sign). RPBE met it. Trends between faces are barely tested. No measured case had a halogen, a precursor or a large ligand, or was on Mo or a silicide.", "A random 162 steps were searched again on PET-MAD alone, about three times as hard and from another seed. In rev-vdW-DF2 its top was over 0.1 eV lower (about 14% of a typical barrier) in 24, and that much higher in 11. Only 10 of the lower ones were converged saddles that lead to the products, and those were at most 0.5 eV lower.", "As a test of the program alone, VASP made r²SCAN+rVV10 single points on the same structures for 1099 steps of smaller fragments without spin. Its barriers differed from our DFT code's by a mean 0.004 eV (0.6% of their mean size), and by at most 0.03."], "outcome": "The top is a saddle that was converged on DFT's forces, with a negative curvature along its mode. DFT relaxations from its two sides gave the structures before and after it. Those could stop at 0.05 eV/Å, so either may be a shelf and no true minimum.", "top_above_the_reactants_eV": {"rev-vdW-DF2": 1.47, "r²SCAN+rVV10": 1.55, "optB88-vdW": 1.53, "RPBE": 1.43, "range": "0.12 eV, 8% of their mean size (0.08 eV without RPBE)"}, "reaction_energy_eV": {"rev-vdW-DF2": 1.03, "r²SCAN+rVV10": 0.9, "optB88-vdW": 0.92, "RPBE": 0.81, "range": "0.22 eV, 24% of their mean size (0.13 eV without RPBE)", "signs": "agree"}, "rates": {"about": "By transition-state theory, at kT/h over the highest in free energy of the top and the two sides, with no tunnelling, diffusion or count of equivalent paths. Where two fragments meet, a constant is per site, and is to be multiplied by both coverages. The adsorbate's atoms vibrate harmonically on a rigid slab, with imaginary modes and those under 50 cm⁻¹ raised to that, which understates the entropy of what is loosely bound.", "°C": [200, 300, 400], "forward": {"rev-vdW-DF2_zero_point_change_to_the_top_eV": -0.13, "rev-vdW-DF2_prefactor_over_the_top_at_300_°C_per_s": "7.6e+12", "log10_rate_constant_per_s": {"rev-vdW-DF2": [-1.4, 1.1, 2.9], "r²SCAN+rVV10": [-2.3, 0.4, 2.3], "optB88-vdW": [-2.0, 0.6, 2.4], "RPBE": [-1.0, 1.4, 3.2], "range": [1.3, 1.0, 0.9], "range_without_RPBE": [0.9, 0.7, 0.6]}}, "backward": {"rev-vdW-DF2_zero_point_change_to_the_top_eV": 0.02, "rev-vdW-DF2_prefactor_over_the_top_at_300_°C_per_s": "4.1e+12", "log10_rate_constant_per_s": {"rev-vdW-DF2": [7.7, 8.5, 9.2], "r²SCAN+rVV10": [5.5, 6.7, 7.6], "optB88-vdW": [5.9, 7.0, 7.9], "RPBE": [5.7, 6.9, 7.8], "range": [2.2, 1.8, 1.6], "range_without_RPBE": [2.2, 1.8, 1.6]}}}, "in_rev-vdW-DF2": {"apart": {"CH3NH*": "N to 1 Ti", "CH3N*": "N to 1 Ti", "H*": "H to 1 Ti"}, "along_the_path": {"before": {"eV_against_the_top_on_the_structures_mesh": -1.48, "parting_N5–H6_Å": 1.02, "bonded": "N to 1 Ti"}, "top": {"eV_against_the_top_on_the_structures_mesh": 0.0, "parting_N5–H6_Å": 1.47, "bonded": "N to 1 Ti; H to 1 N and 1 Ti"}, "after": {"eV_against_the_top_on_the_structures_mesh": -0.2, "parting_N5–H6_Å": 2.17, "bonded": "N to 1 Ti; H to 1 N"}}, "at_the_top": {"bonds_to_the_slab_Å": {"N5–Ti(s)": [1.78], "H6–N(s)": [1.26], "H6–Ti(s)": [1.89]}, "own_bonds_Å": {"C1–H2": 1.11, "C1–H3": 1.11, "C1–H4": 1.1, "C1–N5": 1.43}, "bader_charge_e": -0.43, "bader_charges_e": {"C1": 0.39, "H2": -0.01, "H3": -0.01, "H4": 0.0, "N5": -1.17, "H6": 0.38}, "work_function_eV": {"clean": 3.17, "with_it": 3.26}, "d_band_centre_of_the_bonded_atoms_when_clean_eV": 0.8, "largest_move_of_a_slab_atom_Å": 0.46, "wavenumbers_cm-1": "1250i 10i 47 99 268 369 466 907 1061 1069 1207 1386 1419 1424 1640 2843 2871 2917", "structure_Å": "C1 0.00 0.00 3.40; H2 -1.00 0.38 3.69; H3 0.73 0.78 3.68; H4 0.21 -0.88 4.03; N5 0.07 -0.34 2.02; H6 -0.17 0.83 1.17; Ti(s) 0.16 -0.81 0.30; N(s) -0.28 1.40 0.06"}}, "run_times": ["a search for a fragment's poses with the learned potential PET-MAD (102 atoms): 128 s on 16 vCPUs (AMD EPYC).", "a search for a step's saddles with the learned potential PET-MAD (102 atoms): 1,006 s on 16 vCPUs (AMD EPYC).", "rev-vdW-DF2 search for a saddle and its ends in our DFT code, with the learned potential PET-MAD choosing the steps, 2 runs (102 atoms): 351 to 403 s each on 16 vCPUs (AMD EPYC).", "rev-vdW-DF2 relaxation of a slab in our DFT code (96 atoms): 72 s on 16 vCPUs (Intel Xeon).", "rev-vdW-DF2 single point on a slab in our DFT code, with a search for lower electronic states, 3 runs (96 to 102 atoms): 53 to 742 s each on 16 vCPUs (AMD EPYC, Intel Xeon).", "r²SCAN+rVV10 single point on a slab in our DFT code, with a search for lower electronic states, 2 runs (96 to 102 atoms): 141 to 191 s each on 16 vCPUs (AMD EPYC).", "optB88-vdW single point on a slab in our DFT code, with a search for lower electronic states, 2 runs (96 to 102 atoms): 53 to 146 s each on 16 vCPUs (AMD EPYC, Intel Xeon).", "RPBE single point on a slab in our DFT code, with a search for lower electronic states, 2 runs (96 to 102 atoms): 50 to 125 s each on 16 vCPUs (AMD EPYC, Intel Xeon).", "searches for saddles and their ends with a learned potential, and not DFT (102 atoms): 7 s on one shared H100.", "rev-vdW-DF2 force constants of an adsorbate by finite differences in our DFT code (102 atoms): 828 s on 16 vCPUs (Intel Xeon)."]}